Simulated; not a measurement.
{"formula": "TbMnO3", "space_group": "Pnma", "property": "the optical frequencies, with the atoms that move in each", "method": {"name": "lattice dynamics at Γ, starting from the crystal as relaxed in PBE+U (U = 3.9 eV on Mn)", "program": "our DFT code", "run_in": "PBE+U", "as_run": ["Our DFT code calculated the vibrations at Γ by perturbation theory in PBE+U, for the relaxed crystal, in its magnetic order."], "in_general": "The harmonic frequencies at the zone centre of the primitive cell are calculated in the ground state's own method and magnetic order, for a metal or an insulator. They leave out the longitudinal shift, anharmonicity and the rest of the zone, so they can't show that a crystal is stable. Against 15 or more crystals' measurements, r²SCAN's and HSE06's highest frequency was typically 2 or 3% off, more if soft. Our DFT code gives the force constants, or VASP the forces on displaced atoms, from which our own scripts take them. The scripts impose the crystal's symmetry and the acoustic sum rule, and find the modes.", "caveats": ["Our PAW files hold the 4f electrons of Tb in the core, as those of a trivalent ion, so its 4f moments and levels are left out unless a method treats that shell by name."]}, "notes": ["Our DFT code calculated the vibrations at Γ by perturbation theory in PBE+U, for the relaxed crystal, in its magnetic order."], "values": {"lowest_optical_vibration_at_Γ_in_cm⁻¹": 76, "highest_vibration_at_Γ_without_the_longitudinal_shift_in_cm⁻¹": 578}, "structure": {"cell": {"a": 5.934, "b": 7.462, "c": 5.35}, "sites": [["Tb", "4c", 0.0839, 0.25, 0.4821], ["Mn", "4a", 0, 0, 0], ["O", "4c", 0.4592, 0.25, 0.6164], ["O", "8d", 0.1711, 0.5549, 0.7027]], "relaxed_in": "PBE+U (U = 3.9 eV on Mn)", "starting_structure": "a measured one from the Crystallography Open Database"}, "notes_on_the_results": {"notes": ["Optical vibrations at Γ in cm⁻¹, each with the element that has the largest share of its kinetic energy: 76 (83% Tb), 89 (76% Tb), 106 (97% Tb), 108 (98% Tb), 111 (74% Tb), 122 (96% Tb), 131 (94% Tb), 144 (91% Tb), 148 (38% O), 150 (51% Mn), 158 (98% Tb), 167 (34% Tb), 171 (82% Mn), 187 (78% Mn), 193 (55% Mn), 207 (68% Mn), 236 (50% O), 245 (63% Mn), 249 (96% O), 259 (61% Mn), 269 (46% Mn), 270 (94% O), 293 (51% O), 300 (96% O), 300 (63% O), 305 (99% O), 305 (98% O), 311 (87% O), 313 (94% O), 314 (52% O), 320 (99% O), 322 (97% O), 343 (52% O), 347 (100% O), 352 (73% O), 362 (98% O), 374 (88% O), 386 (73% Mn), 426 (100% O), 434 (100% O), 441 (100% O), 453 (87% O), 457 (100% O), 475 (97% O), 482 (100% O), 494 (67% O), 503 (100% O), 505 (98% O), 508 (75% O), 510 (70% O), 539 (85% O), 541 (74% O), 543 (88% O), 547 (76% O), 552 (100% O), 560 (100% O), 578 (98% O). In a polar crystal these are the transverse frequencies.", "Each element's frequency in cm⁻¹, if one of its atoms moved in every primitive cell, all in step, with the other atoms held, as a root mean square over sites and directions: Tb 140, Mn 301 and O 408. The root mean square of all the frequencies at Γ, with the three acoustic ones as zero, is 349 cm⁻¹."]}, "run_times": {"this_calculation": ["Our DFT code, PBE+U DFPT Γ-point phonons with their ground state (20 atoms, 160 k-points, spin-polarised): 30 min on 16 vCPUs (Intel Xeon)."]}}